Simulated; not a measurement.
{"formula": "CuAuZn2", "space_group": "I-4m2", "property": "plasma frequency and Fermi velocity", "method": {"name": "r²SCAN", "program": "The DFT code and BoltzTraP2 26.3.1", "known_error": "In our tests on 28 metals, its plasma frequencies missed the measured ones by 13% in the median and were mostly too high, most of all in the magnets Fe and FeSn, at 1.7 and 2.6 times the measured."}, "notes": ["BoltzTraP2 interpolated the bands from 330 irreducible k-points. The sums over the Fermi surface are at 300 K, without spin–orbit coupling. The plasma frequency is Drude's, unscreened. All electrons are taken to have one mean free path λ, which isn't calculated. Correlations that make electrons heavier are left out."], "structure": {"cell": {"a": 3.741, "c": 8.053}, "sites": [["Cu", "2a", 0, 0, 0], ["Au", "2c", 0, 0.5, 0.25], ["Zn", "2b", 0, 0, 0.5], ["Zn", "2d", 0, 0.5, 0.75]], "relaxed_in": "r²SCAN", "starting_structure": "a calculated one from the Alexandria database"}, "values": {"plasma_frequency_eV": 7.85, "rms_fermi_velocity_1e5_m_per_s": 12.5, "resistivity_times_mean_free_path_1e-16_ohm_m2": 10.4, "lowest_plasma_frequency_eV": 6.35, "highest_plasma_frequency_eV": 8.5, "resistivity_times_mean_free_path_along_best_axis_1e-16_ohm_m2": 9.26, "resistivity_times_mean_free_path_along_worst_axis_1e-16_ohm_m2": 13.8}, "ground_state": {"method": "r²SCAN", "program": "dft", "energy_above_hull_meV_per_atom": 0, "magnetic_order": "none"}, "notes_on_the_results": {"notes": ["The plasma frequency is 8.50 eV in the ab plane and 6.35 along c, with a root mean square of 7.85. On their own k-mesh, these sums have 0.21 states per eV and atom at the Fermi level.", "The resistivity times λ is 9.26 × 10⁻¹⁶ Ω m² in the ab plane and 13.8 along c, with a harmonic mean of 10.4."]}, "run_times": {"this_property": ["r²SCAN single point with band energies, 3 runs (4 atoms, 864 k-points): from 12 s (bands at 153 k-points) to 18 s (bands at 320 k-points) on 4 vCPUs (AMD EPYC), summing to 46 s.", "BoltzTraP2, band interpolation and Boltzmann transport, 2 runs (4 atoms, 3 bands): 5 s (153 irreducible k-points) and 6 s (330 irreducible k-points) on 4 vCPUs (AMD EPYC).", "Together these used 3.8 vCPU-minutes."]}}